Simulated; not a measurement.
{"formula": "Pb2Ge(SeO3)4", "space_group": "P2_1/c", "property": "lattice thermal conductivity", "of": {"temperature_K": 600}, "method": {"name": "the phonons' Boltzmann equation with three-phonon, four-phonon and isotope scattering, and wave-like tunnelling between branches, on forces from r²SCAN", "program": "The DFT code, phono3py 4.13 and FourPhonon 1.3, with our own scripts for the force constants", "known_error": "In our test of r²SCAN near 300 K on 7 crystals with such strongly damped phonons, it was typically a factor of 1.4 from the measured value, and mostly too low."}, "notes": ["The crystal is taken as perfectly ordered, and any mixing of its elements on one kind of site, as in a solid solution, would usually lower the conductivity, and greatly if their masses differ widely.", "The conductivity is a mean over directions, for the perfect lattice as it is at 0 K, whether or not that survives to this temperature.", "The force constants were fitted to the forces in 70 randomly displaced supercells, with Born charges found by perturbation theory with r²SCAN.", "The strongest bonds set the cubic forces' share, which says little of a loosely held atom.", "The carriers' medians are weighted by the heat that each mode carries, and that of the free path needn't be the product of the other two. These medians follow whichever modes still carry the heat, so more scattering can raise them.", "Branches are counted from the lowest at each wavevector.", "The phonons' mesh has 125 wavevectors, and a listed mode's share of the heat is that of all its equivalent wavevectors together. The modes nearest Γ also stand for the longer waves that the mesh misses, so their shares, and those of the lowest frequencies, depend on the mesh. The four-phonon rates are sampled at random, so the lifetime and share of a mode that is scattered mostly that way can be far off.", "Tunnelling between branches is in the conductivity, and is left out of the shares of the heat and of the medians.", "An element's sites are numbered in the order in which the structure lists them.", "Wavevectors q are in the reciprocal axes of the conventional cell.", "The vibrations are calculated without spin–orbit coupling, which can shift them with such heavy atoms.", "The remaining notes are on the crystal's structure and ground state.", "The gap in r²SCAN is typically 20 to 30% too narrow, by our tests.", "With spin–orbit coupling a gap in r²SCAN is usually too narrow, so it needn't be nearer the real one than the gap without."], "caution": "Some of these results are doubtful; see the notes after them.", "values": {"conductivity_W_per_m_K": 0.98, "conductivity_by_axis_W_per_m_K": {"a": 1.0, "b": 0.79, "c": 1.1}, "principal_conductivities_W_per_m_K": [0.79, 1.0, 1.2], "isotopically_pure_conductivity_W_per_m_K": 0.98, "conductivity_in_100_nm_grains_W_per_m_K": 0.9, "conductivity_by_axis_within_one_100_nm_grain_W_per_m_K": {"a": 0.95, "b": 0.75, "c": 0.99}, "frequency_below_which_heat_is_carried_in_100_nm_grains_cm-1": {"50%": 33, "90%": 277}, "percent_of_heat_by_the_lowest_three_branches_in_100_nm_grains": 64, "lattice_thermal_diffusivity_mm2_per_s": 0.38, "isochoric_heat_capacity_MJ_per_m3_K": 2.6, "heat_carriers": {"median_free_path_nm": 12, "median_speed_km_per_s": 1.8, "median_lifetime_ps": 5.6, "percent_of_heat_capacity_that_carries_half_the_heat": 0.43}, "frequency_below_which_heat_is_carried_cm-1": {"50%": 30, "90%": 198}, "percent_of_heat_by_frequency_cm-1": {"0 to 50": 72, "50 to 100": 11, "100 to 150": 4, "150 to 200": 2, "200 to 250": 1, "250 to 300": 2, "300 to 350": 1, "350 to 400": 1, "400 to 450": 1, "450 to 500": 1, "over 500": 5}, "percent_of_heat_by_branch": {"1": 25, "2": 24, "3": 21, "4": 2, "5": 1, "6": 1, "7 to 114": 27}, "modes_that_carry_the_most_heat": [{"branch": 3, "at": "q = (1/5, 0, 0)", "equivalent_wavevectors": 2, "frequency_cm-1": 29, "speed_km_per_s": 3.7, "lifetime_ps": 12, "percent_of_heat": 5.6}, {"branch": 3, "at": "q = (0, 0, 1/5)", "equivalent_wavevectors": 2, "frequency_cm-1": 27, "speed_km_per_s": 3.9, "lifetime_ps": 10, "percent_of_heat": 5.2}, {"branch": 2, "at": "q = (0, 0, 1/5)", "equivalent_wavevectors": 2, "frequency_cm-1": 18, "speed_km_per_s": 2.7, "lifetime_ps": 18, "percent_of_heat": 4.5}, {"branch": 1, "at": "q = (0, 0, 1/5)", "equivalent_wavevectors": 2, "frequency_cm-1": 16, "speed_km_per_s": 2.2, "lifetime_ps": 26, "percent_of_heat": 4.1}, {"branch": 2, "at": "q = (1/5, 0, 0)", "equivalent_wavevectors": 2, "frequency_cm-1": 20, "speed_km_per_s": 2.5, "lifetime_ps": 13, "percent_of_heat": 2.9}, {"branch": 1, "at": "q = (1/5, 1/5, 0)", "equivalent_wavevectors": 4, "frequency_cm-1": 25, "speed_km_per_s": 1.9, "lifetime_ps": 9.6, "percent_of_heat": 2.8}, {"branch": 2, "at": "q = (0, 1/5, 1/5)", "equivalent_wavevectors": 4, "frequency_cm-1": 26, "speed_km_per_s": 2.3, "lifetime_ps": 6.7, "percent_of_heat": 2.7}, {"branch": 3, "at": "q = (0, 1/5, 0)", "equivalent_wavevectors": 2, "frequency_cm-1": 30, "speed_km_per_s": 2.5, "lifetime_ps": 7.1, "percent_of_heat": 2.3}], "heat_capacity_weighted_anharmonic_linewidth_percent_of_frequency": 5.7, "cubic_forces_at_classical_thermal_displacements_percent_of_harmonic": 21, "four_phonon_percent_of_heat_carrying_phonons_scattering": 18, "tunnelling_percent_of_conductivity": 45}, "structure": {"cell": {"a": 9.014, "b": 6.69, "c": 9.313, "beta": 96.36}, "sites": [["Pb", "4e", 0.4618, 0.2372, 0.0966], ["Ge", "2a", 0, 0, 0], ["Se", "4e", 0.1586, 0.1888, 0.2949], ["Se", "4e", 0.2389, 0.6894, 0.1317], ["O", "4e", 0.0338, 0.1176, 0.8236], ["O", "4e", 0.127, 0.1921, 0.1069], ["O", "4e", 0.1685, 0.6669, 0.4841], ["O", "4e", 0.3229, 0.1916, 0.813], ["O", "4e", 0.3475, 0.6373, 0.7246], ["O", "4e", 0.3711, 0.5624, 0.0487]], "relaxed_in": "r²SCAN", "starting_structure": "a calculated one from the Materials Project"}, "ground_state": {"method": "r²SCAN", "program": "dft", "energy_above_hull_meV_per_atom": 0, "magnetic_order": "none"}, "notes_on_the_results": {"notes": ["The direction of the lowest principal value lies along b.", "The conductivity would be 14% higher without four-phonon scattering, and unchanged in the relaxation-time approximation.", "Our own correction for the longest sound waves, which phono3py's mesh samples poorly, gives 10% of the conductivity.", "The grains' walls are taken to scatter every phonon. The conductivity in grains includes 0.45 W/(m K) of tunnelling, which was calculated again with the walls' scattering added to the modes' widths. The values by axis within one grain include tunnelling.", "Tunnelling isn't calculated again for the mean values without four-phonon scattering and with one isotope of each element, but is held at 0.45 W/(m K).", "By the fitted force constants, the lowest optical mode at Γ is 46 cm⁻¹, with 76% of its kinetic energy on Pb and 12% on Se; and the lowest mode of the waves that double the cell, at q = (1/2, 0, 0), is 27 cm⁻¹, with 38% of its kinetic energy on Se (25% on Se1 and 13% on Se2), 29% on Pb, 21% on O and 12% on Ge. Under 40 cm⁻¹ the fit can be off by tens of cm⁻¹, and can hide a weak instability. A mode can be low because its atoms are heavy, so these shares needn't show which atom is held most loosely.", "At 600 K its phonons are strongly damped. Heat then also shifts their frequencies, which is left out, and can change the value by a third or more.", "A separate calculation of its harmonic spectrum, by frozen waves, found no imaginary mode at its own wavevectors.", "The remaining notes are on the crystal's structure and ground state.", "The ground state's band edges weren't searched for again with spin–orbit coupling, so its gap with that may be too wide."]}, "run_times": {"this_property": ["Drawing of randomly displaced supercells: 6 s on 4 vCPUs (AMD EPYC).", "r²SCAN single point, 74 runs: from 14 s (152 atoms, 2 k-points) to 2.5 min (190 atoms, 4 k-points) on 16 vCPUs, summing to 64 min.", "r²SCAN DFPT permittivity and Born charges with their ground state (38 atoms, 16 k-points, further k-points of its own for the field's response): 34 s on 16 vCPUs (Intel Xeon).", "phono3py and FourPhonon, phonon Boltzmann transport with three-phonon scattering and randomly sampled four-phonon processes, after a fit of force constants to given forces (38 atoms, 125 three-phonon q-points): 13 min on 16 vCPUs (AMD EPYC).", "Together these used 21 vCPU-hours."]}}